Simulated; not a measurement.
{"material": "amorphous SiO₂/largely crystalline HfO₂ with an oxide layer of 50% Ag and 50% Mg", "family": "dipole layers between amorphous silica and largely crystalline hafnia", "design": {"dopant": "Mg", "codopant": "Ag", "share": 50}, "added_cations_1e14_per_cm2": {"Ag": 3.63, "Mg": 3.63}, "method": "Learned potentials made this structure. NEP89 quenched the two films, and PET-MAD relaxed them, and then, with every mass set to 25 u, melted the middle of the stack at 5000 K, held it at 3200 K for 4.5 ps, cooled it to 1400 K in 9 ps and then to 100 K, and relaxed it. r²SCAN at 500 eV (PAW, Γ point, dipole correction) then relaxed it for up to 12 steps, towards 0.12 eV/Å. Atoms tagged 0 stayed where the potentials put them, and those tagged 2 moved as one body. The undoped stacks' and crystalline oxides' values were calculated beforehand in the DFT code, with the same PAW files. A threshold shift is the vacuum step of a blank, which is the same stack with a layer of HfO₂, less this stack's.", "check_against_measurements": "This method missed its check: for six elements, differences between mean shifts were 0.32 V off, where 0.25 was allowed and predicting no change gives 0.44. That supports a large change's direction, and not its size. The other quantities are unchecked. No measured shift was compared for Ag.", "limits": "There is no silicon channel, gate metal or fixed charge, and the layer was put at the interface by hand. The potentials have no explicit long-range electrostatics. PET-MAD's energies favour large dipoles more than r²SCAN's do, so it probably exaggerates differences between layers. The slab's free faces can set its gap. The melt's height is fixed by an assumed volume for each oxide, which the added thickness mostly repeats.", "note": "This is one small glass. Its step scatters from glass to glass by 0.6 to 1.2 V, depending on the layer, so only the mean of many is a prediction. A state's shares are as the DFT code divides it among the atoms, and another division would give other shares.", "zero_of_the_shifts": "The blank only adds HfO₂ to HfO₂, which should shift nothing, yet its vacuum step lies 0.26 ± 0.05 V from that of the stack with no layer, for an unknown cause. So the zero of these shifts is unsure by about that much, and those from the blank were mostly more negative than the measured ones.", "threshold_shift_of_all_cells_V": {"mean": -0.776, "standard_error": 0.081, "cells": 123, "mean_from_the_stack_with_no_layer": -0.506}, "r2SCAN": {"vacuum_step_hafnia_less_silica_eV": -0.15, "slab_gap_eV": 2.846, "highest_filled_state_shares": {"O": 0.71, "Si": 0.0, "Hf": 0.03, "Ag": 0.25, "Mg": 0.0}, "lowest_empty_state_shares": {"O": 0.46, "Si": 0.05, "Hf": 0.03, "Ag": 0.43, "Mg": 0.03}, "threshold_shift_V": -1.351, "largest_force_left_eV_per_angstrom": 0.084, "dopants": {"Ag": {"effective_coordination_number": 3.41, "oxygen_bond_angstrom": 2.376, "share_of_its_oxygens_on_Si": 0.79, "share_of_its_oxygens_on_Hf": 0.64}, "Mg": {"effective_coordination_number": 3.83, "oxygen_bond_angstrom": 2.019, "share_of_its_oxygens_on_Si": 0.79, "share_of_its_oxygens_on_Hf": 0.64}}, "Si_O_Si_bridges": 37, "oxygens_on_one_Si": 22, "O_O_bonds": 0}, "structure_from_the_learned_potentials": {"cell_angstrom": [10.5, 10.5, 28.0], "elements": "O Si O O O O Si O O O Si O O O Si O O Si O Si O Si O O O Si O Si Si O Si Si O O O O Si O O O O O Si O O O O O Si Si Si Si O O O O O O O O Si O O Si Si Si O O Si O Si O O Hf O Hf Hf Hf Hf O Hf O Hf Hf O O Hf O Hf O Hf O Hf O O Hf O O O Hf O Hf O O O O O O O O O O Hf O O O O O O O O O O O Hf Hf Hf O Hf O O Hf O O O O Hf O Hf O Hf O O O Ag O Ag Mg O O O Mg O O Ag Ag Mg Mg", "tags": "01010000100110100100010101110100001000111101111011010101101111101001001111221122122112121211222211111221222112212122211112221221111212111222212111111111111111", "positions_angstrom": [[2.121, 7.28, 5.125], [6.44, 9.39, 9.646], [10.264, 1.556, 7.86], [6.314, 3.335, 17.827], [2.691, 8.242, 7.614], [8.355, 8.876, 6.679], [4.831, 10.38, 6.008], [0.05, 10.174, 5.899], [6.115, 3.296, 9.868], [6.27, 8.581, 8.247], [0.687, 0.964, 6.636], [3.326, 0.021, 12.388], [1.601, 2.81, 9.736], [10.127, 7.461, 5.496], [3.282, 7.056, 17.343], [0.096, 8.623, 7.912], [5.405, 4.219, 6.274], [5.284, 4.744, 9.909], [1.073, 3.748, 7.464], [0.381, 2.865, 8.619], [3.674, 9.359, 5.43], [9.298, 2.76, 11.069], [3.021, 3.514, 5.601], [7.604, 8.83, 10.567], [0.8, 4.905, 5.141], [3.374, 3.67, 13.589], [8.275, 1.87, 14.138], [5.44, 3.364, 16.476], [0.868, 6.426, 5.708], [7.966, 1.814, 10.995], [1.425, 3.586, 5.889], [3.498, 0.993, 8.231], [4.831, 1.484, 5.534], [4.603, 10.494, 7.601], [6.515, 0.526, 9.34], [6.742, 6.724, 6.517], [9.913, 8.779, 6.449], [4.023, 2.496, 7.833], [3.383, 0.71, 9.806], [3.73, 4.369, 10.154], [4.744, 4.511, 13.494], [8.99, 3.923, 12.159], [6.857, 8.356, 6.761], [1.394, 7.41, 9.804], [2.987, 7.091, 11.949], [9.643, 3.324, 9.584], [5.852, 5.786, 11.004], [1.055, 6.288, 7.327], [1.588, 6.755, 11.297], [7.28, 1.118, 15.165], [1.317, 7.613, 8.217], [10.47, 8.026, 13.663], [0.813, 2.128, 5.486], [8.881, 8.405, 13.707], [2.126, 0.716, 7.378], [5.376, 1.283, 11.486], [2.411, 4.653, 14.475], [6.137, 9.443, 5.765], [10.406, 1.863, 11.908], [0.304, 7.254, 12.249], [4.223, 0.153, 11.077], [8.136, 0.422, 16.322], [1.344, 5.144, 11.028], [5.452, 5.758, 6.888], [6.476, 1.795, 10.364], [3.242, 7.932, 6.096], [4.287, 6.706, 6.281], [5.024, 9.256, 10.631], [4.372, 2.923, 6.29], [5.309, 5.519, 8.494], [2.322, 3.885, 10.744], [0.6, 7.229, 14.995], [4.364, 9.887, 19.151], [8.796, 7.012, 17.334], [2.544, 3.331, 20.854], [4.294, 4.745, 21.34], [9.596, 3.808, 18.686], [9.382, 10.493, 17.946], [4.294, 9.992, 21.354], [6.048, 5.857, 21.06], [6.018, 5.308, 18.436], [9.542, 3.327, 20.858], [0.794, 4.742, 21.34], [2.624, 3.697, 18.518], [3.879, 3.049, 16.74], [2.543, 0.605, 21.058], [1.005, 5.205, 15.812], [4.292, 8.618, 22.825], [1.902, 8.992, 15.637], [7.79, 3.37, 22.813], [6.005, 8.786, 18.543], [6.442, 10.474, 14.303], [9.544, 2.076, 22.442], [2.543, 8.579, 20.87], [4.29, 3.373, 22.811], [0.795, 9.991, 21.354], [0.89, 4.368, 19.289], [10.024, 4.493, 14.774], [0.54, 10.155, 19.269], [2.296, 1.766, 16.007], [3.372, 7.347, 15.716], [7.796, 4.743, 21.344], [0.793, 6.177, 22.871], [7.837, 6.847, 15.698], [4.294, 0.934, 22.87], [6.041, 3.333, 20.856], [6.041, 8.58, 20.87], [6.187, 8.897, 16.604], [9.482, 1.996, 18.097], [0.794, 0.933, 22.872], [0.796, 3.371, 22.811], [3.261, 10.371, 15.339], [2.544, 7.324, 22.449], [7.872, 4.716, 19.202], [7.799, 6.177, 22.874], [9.544, 0.6, 21.062], [6.046, 0.605, 21.06], [9.943, 5.395, 17.326], [2.61, 1.658, 18.269], [5.514, 5.028, 16.32], [0.889, 9.405, 13.814], [9.545, 5.855, 21.056], [9.542, 8.576, 20.869], [4.294, 6.178, 22.869], [7.001, 8.414, 14.818], [7.792, 9.99, 21.356], [6.044, 2.081, 22.441], [7.186, 7.078, 18.532], [2.377, 10.238, 18.65], [6.111, 2.244, 15.495], [1.215, 0.07, 16.78], [2.545, 2.081, 22.44], [2.456, 5.663, 17.446], [2.542, 5.857, 21.055], [2.623, 3.182, 12.189], [9.734, 8.679, 17.141], [9.894, 2.868, 13.78], [7.794, 0.932, 22.875], [9.545, 7.323, 22.449], [0.794, 8.618, 22.825], [6.046, 7.326, 22.451], [4.302, 4.612, 19.21], [7.789, 8.617, 22.827], [1.296, 3.401, 16.801], [8.061, 6.789, 11.478], [5.668, 7.487, 13.721], [6.754, 1.62, 19.048], [1.471, 0.694, 12.863], [2.353, 8.385, 17.663], [7.714, 9.961, 19.047], [0.926, 1.769, 14.461], [4.622, 6.067, 14.747], [4.668, 7.078, 18.179], [3.548, 2.227, 14.32], [6.86, 4.341, 12.809], [8.324, 10.194, 12.24], [4.524, 0.549, 13.998], [4.877, 7.315, 11.851]]}, "structure_after_r2SCAN": {"cell_angstrom": [10.5, 10.5, 28.0], "elements": "O Si O O O O Si O O O Si O O O Si O O Si O Si O Si O O O Si O Si Si O Si Si O O O O Si O O O O O Si O O O O O Si Si Si Si O O O O O O O O Si O O Si Si Si O O Si O Si O O Hf O Hf Hf Hf Hf O Hf O Hf Hf O O Hf O Hf O Hf O Hf O O Hf O O O Hf O Hf O O O O O O O O O O Hf O O O O O O O O O O O Hf Hf Hf O Hf O O Hf O O O O Hf O Hf O Hf O O O Ag O Ag Mg O O O Mg O O Ag Ag Mg Mg", "tags": "01010000100110100100010101110100001000111101111011010101101111101001001111221122122112121211222211111221222112212122211112221221111212111222212111111111111111", "positions_angstrom": [[2.121, 7.28, 5.125], [6.457, 9.396, 9.639], [10.264, 1.556, 7.86], [6.285, 3.209, 17.659], [2.691, 8.242, 7.614], [8.355, 8.876, 6.679], [4.831, 10.38, 6.008], [0.05, 10.174, 5.899], [6.113, 3.296, 9.834], [6.27, 8.581, 8.247], [0.687, 0.964, 6.636], [3.34, -0.017, 12.35], [1.605, 2.773, 9.704], [10.127, 7.461, 5.496], [3.188, 6.913, 17.22], [0.096, 8.623, 7.912], [5.405, 4.219, 6.274], [5.278, 4.736, 9.904], [1.073, 3.748, 7.464], [0.381, 2.865, 8.619], [3.674, 9.359, 5.43], [9.271, 2.758, 10.996], [3.021, 3.514, 5.601], [7.64, 8.853, 10.539], [0.8, 4.905, 5.141], [3.332, 3.621, 13.515], [8.244, 1.82, 14.097], [5.354, 3.219, 16.346], [0.868, 6.426, 5.708], [7.962, 1.792, 10.907], [1.425, 3.586, 5.889], [3.498, 0.993, 8.231], [4.831, 1.484, 5.534], [4.603, 10.494, 7.601], [6.492, 0.524, 9.297], [6.742, 6.724, 6.517], [9.913, 8.779, 6.449], [4.023, 2.496, 7.833], [3.374, 0.691, 9.796], [3.724, 4.354, 10.122], [4.727, 4.416, 13.375], [8.937, 3.894, 12.095], [6.857, 8.356, 6.761], [1.393, 7.422, 9.798], [2.954, 7.048, 11.928], [9.633, 3.367, 9.534], [5.841, 5.784, 10.986], [1.055, 6.288, 7.327], [1.56, 6.712, 11.266], [7.231, 0.995, 15.044], [1.317, 7.613, 8.217], [10.444, 7.968, 13.589], [0.813, 2.128, 5.486], [8.86, 8.349, 13.645], [2.126, 0.716, 7.378], [5.372, 1.284, 11.445], [2.396, 4.638, 14.373], [6.137, 9.443, 5.765], [10.384, 1.842, 11.797], [0.252, 7.176, 12.182], [4.236, 0.138, 11.05], [8.04, 0.221, 16.179], [1.324, 5.116, 10.945], [5.452, 5.758, 6.888], [6.462, 1.792, 10.318], [3.242, 7.932, 6.096], [4.287, 6.706, 6.281], [5.042, 9.247, 10.607], [4.372, 2.923, 6.29], [5.309, 5.519, 8.494], [2.314, 3.863, 10.695], [0.575, 7.171, 14.906], [4.226, 9.741, 18.999], [8.674, 6.823, 17.256], [2.396, 3.162, 20.694], [4.146, 4.576, 21.18], [9.459, 3.641, 18.528], [9.22, 10.325, 17.882], [4.146, 9.823, 21.193], [5.9, 5.688, 20.899], [5.895, 5.159, 18.325], [9.395, 3.158, 20.698], [0.646, 4.573, 21.18], [2.496, 3.544, 18.394], [3.822, 2.86, 16.684], [2.396, 0.436, 20.897], [0.94, 5.118, 15.702], [4.145, 8.449, 22.665], [1.975, 8.876, 15.46], [7.642, 3.2, 22.652], [5.862, 8.637, 18.41], [6.441, 10.376, 14.115], [9.397, 1.907, 22.282], [2.395, 8.41, 20.71], [4.142, 3.204, 22.65], [0.647, 9.821, 21.193], [0.745, 4.202, 19.127], [10.0, 4.448, 14.593], [0.404, 9.992, 19.108], [2.223, 1.628, 15.908], [3.37, 7.219, 15.607], [7.648, 4.574, 21.183], [0.645, 6.008, 22.71], [7.745, 6.719, 15.595], [4.146, 0.765, 22.71], [5.893, 3.163, 20.696], [5.893, 8.411, 20.71], [6.047, 8.781, 16.475], [9.377, 1.831, 17.925], [0.646, 0.764, 22.712], [0.649, 3.202, 22.65], [3.3, 10.295, 15.23], [2.396, 7.155, 22.289], [7.771, 4.61, 19.046], [7.651, 6.007, 22.713], [9.396, 0.43, 20.902], [5.898, 0.436, 20.899], [9.837, 5.219, 17.166], [2.435, 1.516, 18.139], [5.398, 4.878, 16.183], [0.898, 9.322, 13.675], [9.397, 5.686, 20.895], [9.394, 8.407, 20.708], [4.146, 6.009, 22.709], [6.967, 8.335, 14.753], [7.644, 9.821, 21.195], [5.896, 1.912, 22.28], [7.034, 6.937, 18.394], [2.244, 10.082, 18.501], [5.995, 2.062, 15.362], [1.196, -0.12, 16.602], [2.397, 1.912, 22.279], [2.35, 5.539, 17.331], [2.395, 5.688, 20.894], [2.584, 3.139, 12.12], [9.535, 8.518, 17.088], [9.872, 2.786, 13.687], [7.646, 0.762, 22.715], [9.398, 7.154, 22.289], [0.646, 8.449, 22.665], [5.898, 7.157, 22.291], [4.18, 4.436, 19.064], [7.641, 8.448, 22.666], [1.242, 3.292, 16.623], [8.04, 6.785, 11.484], [5.65, 7.417, 13.637], [6.496, 1.459, 18.867], [1.47, 0.611, 12.774], [2.255, 8.234, 17.506], [7.537, 9.832, 18.929], [0.872, 1.656, 14.345], [4.606, 5.969, 14.632], [4.549, 6.921, 18.088], [3.47, 2.181, 14.242], [6.852, 4.324, 12.786], [8.399, 10.211, 12.211], [4.546, 0.566, 13.947], [4.84, 7.301, 11.805]]}, "run_times": ["melt and quench of 2 cells with the learned potential PET-MAD, 64 runs (158 atoms): 2,712 to 5,168 s each on 4 vCPUs (AMD EPYC, Intel Xeon).", "r²SCAN relaxation, 124 runs (158 atoms): 103 to 993 s each on 16 vCPUs (AMD EPYC, Intel Xeon).", "HSE06 single point, 3 runs (158 atoms): 887 to 1,082 s each on 16 vCPUs (Intel Xeon)."]}